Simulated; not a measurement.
{"formula": "Cr3C2", "space_group": "Pnma", "property": "magnetocrystalline anisotropy and orbital moments", "method": {"name": "r²SCAN with spin–orbit coupling, in the projected form, by second variation, summed by tetrahedra, without the spins' canting", "program": "dft", "known_error": "On 20 ferromagnetic metals in our tests, given their measured structures and orders, it had the measured easy direction for 16 and the anisotropy constant within a factor of two for 10, but another order can reverse its sign. r²SCAN has no unique form for spins that can tilt. On 60 random magnets with small cells, in the DFT code but with smearing, older PAW data and coarser k-meshes, the spin–orbit part in its multicollinear form, which we trust less, differed from the projected form's by a median of 21%, and had the other sign for 6."}, "notes": ["The anisotropy is for 0 K, and includes the dipolar energy. We haven't tested the orbital moments against measurements.", "The remaining notes are on the crystal's structure and ground state.", "r²SCAN can give a metal moments that are too large, or that the real one lacks, and can choose the wrong order."], "caution": "The crystal's structure or ground state is in some doubt; see the notes after the results.", "values": {"anisotropy_constant_MJ_per_m3": 0.02, "anisotropy_energy_meV_per_magnetic_atom": 0.0018, "easy_axis": "c", "hard_axis": "b", "direction_is_clear_of_the_k_point_error": false, "orbital_moments_μB": {"spins along c": {"Cr1": -0.004, "Cr2": -0.001, "Cr3": -0.003}, "spins along a": {"Cr1": -0.005, "Cr2": -0.005, "Cr3": -0.001}}}, "structure": {"cell": {"a": 5.543, "b": 2.795, "c": 11.504}, "sites": [["Cr", "4c", 0.0233, 0.25, 0.0971], ["Cr", "4c", 0.181, 0.25, 0.7269], ["Cr", "4c", 0.3674, 0.25, 0.9303], ["C", "4c", 0.0982, 0.25, 0.294], ["C", "4c", 0.2338, 0.25, 0.5461]], "relaxed_in": "r²SCAN", "starting_structure": "a measured one from the Crystallography Open Database"}, "ground_state": {"method": "r²SCAN", "program": "dft", "energy_above_hull_meV_per_atom": 0, "magnetic_order": "antiferromagnetic"}, "notes_on_the_results": {"notes": ["In the calculated order, spins are parallel out to 2.56 Å, and opposed in all of the Cr3–Cr3 pairs at 2.59 Å and in all of the Cr1–Cr3 pairs at 2.60 Å. An element's sites are numbered as they come in the structure. The real crystal's pattern can be another.", "Spin–orbit coupling is added to the collinear state by second variation. In r²SCAN the spin moments within atomic spheres are Cr1 ±1.66, Cr2 ±0.71, Cr3 ±0.88, C1 ±0.08, C2 ±0.08 μB.", "The easiest direction comes out as c. Spins along a cost 0.0018 meV per magnetic atom more, and along b, the hardest, 0.0400. The barrier between the first two is K = 0.020 MJ/m³, to within about 0.077 from the k-points and how they are summed. K is too near its error, so which direction is easier isn't settled.", "In meV per magnetic atom, the energy along a less that along c is made of −0.0003 from spin–orbit coupling in second variation with smearing, +0.0013 from removing the smearing and +0.0008 from the dipolar fields between the atoms (without a sample's shape). Half the change in each element's spin–orbit energy is Cr −0.0006, C +0.0001. That splits what two elements cause together equally between them, and would add up to the first part if second order were exact. Here the shares add up to −0.0005, which is far from it, so they are at best a rough guide to which element causes the anisotropy.", "Orbital moments are means over a site's atoms, projected on orthogonalised (Löwdin) atomic orbitals, in second variation, and positive where parallel to the atom's spin.", "The dipolar part is summed over the spin density of the run without spin–orbit coupling. It leaves out each atom's field on itself, taking an atom to be all the points that lie nearest to it. With touching spheres as the atoms, it would be +0.0012 meV per magnetic atom, in place of +0.0008.", "In its projected form, r²SCAN sees the spin density only along the direction that is being tested, so a tilt of the spins away from that direction has no exchange field. Symmetry lets the spins cant when they lie along some of these directions. The projected form leaves out the energy of that canting, which can exceed the whole anisotropy, and reverse its sign.", "The finest k-mesh has 1,600 points. The directions' energies are summed on it by tetrahedra, which have no smearing but converge more slowly with the k-mesh. The density, the spin and orbital moments and the elements' shares have a Gaussian smearing of 0.1 eV. The PAW data and the cutoff, of 528 eV, are the defaults of the DFT code.", "The remaining notes are on the crystal's structure and ground state.", "Learned potentials relaxed some other structures of this formula and put them higher, and DFT didn't calculate them, so one may still be lower."]}, "run_times": {"this_property": ["r²SCAN single point (20 atoms, 200 k-points, spin-polarised): 56 s on 8 vCPUs (Intel Xeon).", "NumPy and SciPy, dipolar sum over the spin density: 8 s on 8 vCPUs (Intel Xeon).", "r²SCAN single point with force-theorem magnetic anisotropy, continued from the converged state (20 atoms, 200 k-points, 1,600-point k-mesh for the non-self-consistent bands, spin-polarised): 7.7 min on 8 vCPUs (Intel Xeon).", "Together these used 70 vCPU-minutes."]}}